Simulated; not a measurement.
{"title": "First ligand exchange, on α-cristobalite SiO₂(101) with 4.9 single silanols per nm²: GeCl₄ binds at O–H and loses Cl as HCl, helped by one H₂O from the gas, which passes the proton on", "sort": "first ligand exchange", "process": "Steps of this sort occur in a precursor's half-cycle of atomic layer deposition. These molecules and this surface are one of many combinations that were calculated for comparison, and need not be a working process.", "equation": "O–H* + GeCl₄ + H₂O → O–GeCl₃* + HCl + H₂O", "notation": "A star marks what is bound to the surface. Energies from the gas include the helping molecule's own adsorption.", "surface": "α-cristobalite SiO₂(101) with 4.9 single silanols per nm²", "molecules": ["GeCl₄, germanium tetrachloride", "H₂O, water", "HCl, hydrogen chloride"], "series": [{"series": "on α-cristobalite SiO₂(101) with 4.9 single silanols per nm²: MCl₄ binds at O–H and loses Cl as HCl, helped by one H₂O from the gas, which passes the proton on", "what_changes": "the central atom M", "here": "Ge"}, {"series": "on α-cristobalite SiO₂(101) with 4.9 single silanols per nm²: GeCl₄ binds at O–H and loses Cl as HCl, with or without a helper, whose own adsorption counts in energies from the gas", "what_changes": "the helping molecule", "here": "one H₂O from the gas, which passes the proton on"}], "method": {"slab": "The slab was cut from the bulk crystal, with two sheets of tetrahedra. Its lowest layers are held at the bulk's places, and their cut bonds are capped with H. Its top was annealed with the learned potential PET-MAD-S 1.6, and r²SCAN+rVV10 then chose among several forms. The cell has r²SCAN+rVV10's own lattice constants. For this record DFT relaxed all but the 40 held atoms of the slab's 112 (Si₃₂H₁₆O₆₄), in a periodic cell of 12.86 by 12.86 Å at 99° (1.63 nm²) that is 25 Å high. Any DFT that went into making the slab beforehand, as for its lattice constants, was done in our DFT code, another plane-wave PAW code.", "dft": "Plane-wave PAW DFT in VASP 6.6.1, with a cutoff of 500 eV, the Γ point alone, Gaussian smearing of 0.01 eV and a dipole correction. Each gas is one molecule in a box, at the same cutoff. The PAW datasets are VASP's Cl_h, Ge_d, H_GW, O_GW_new and Si, whose projectors are applied in real space on slabs. Structures were converged on r²SCAN+rVV10's own forces, to 0.03 eV/Å unless a doubt says otherwise, by our optimiser, in which a learned potential only chooses the next point. Each energy is then a single point from a fresh start, with its total moment held at a whole number. Where a closed shell on a slab had orbitals that polarise easily, or a narrow gap, a start with opposed moments was tried too, and a triplet if that won, if the gap was narrow or, in r²SCAN+rVV10, if one atom had filled and empty levels close together. A molecule with a small gap was tried at other total moments. Other methods began from r²SCAN+rVV10's moments, and on a slab kept an open shell's total. The lowest state is given, and that search can miss a lower one. The values in HSE06-D3(BJ), rev-vdW-DF2 and RPBE are such single points on r²SCAN+rVV10's structures, and not those methods' own minima or saddles. RPBE has no dispersion term, so can put a state that dispersion binds, as it does a large adsorbed molecule, far too high. Short launches in RPBE start each run, seed its spins, and print the charges of r²SCAN+rVV10's orbitals, which they then hold still. Their energies and forces, of which VASP can warn, aren't used.", "search": "Paths were searched with the potential PET-MAD (PET-MAD-S 1.6, learned from r²SCAN without spin), with D3(BJ) added. From 4 choices of reacting atoms it relaxed 224 poses with the bonds half made, tried to climb from 36 of them to saddles, and drove the bonds from 20 other starts, and found 27 paths, repeats included. A second learned potential made 184 further searches for saddles and relaxed 200 poses of the adsorbed gas. 7 of the lowest paths were then tried in DFT. The record gives one that runs downhill from the gas if there is one, and otherwise the lowest, preferring those without side reactions. Each saddle has a negative curvature in DFT, and was followed down on both sides. A lower path, or another reaction altogether, may exist. Any barrier between the gas and the path's start wasn't searched for in DFT.", "clusters": "A value “on a cluster” is the slab's in HSE06-D3(BJ), plus the named method's less HSE06-D3(BJ)'s on H6Cl4GeO2Si, which is cut from each structure around the reacting atoms, with H on its 3 cut bonds. A gas is its own cluster. Those runs are PySCF's, all-electron and scalar-relativistic (X2C), with density fitting and no counterpoise correction. The functionals are in x2c-TZVPPall with added diffuse functions, and the VV10 and rVV10 terms are evaluated on densities that were converged without them. CCSD(T) is on restricted Hartree–Fock orbitals in x2c-TZVPPall, with a frozen core, and without the empty natural orbitals that MP2 and HSE06 hardly fill. MP2 adds those orbitals and the step to x2c-QZVPPall with diffuse functions, without extrapolating. Whatever the cluster leaves out, such as most of a molecule's binding by dispersion, stays the hybrid's. As a test of the cut, the change from r²SCAN+rVV10 to HSE06-D3(BJ) in the barrier differs by 0.02 eV between cluster and slab, or 3% of that value. In six other cases, ωB97M-V's values on a cluster lay a mean 0.07 eV (6%) from its values on the whole slab in our DFT code, mostly binding more, and 0.19 eV (25%) for one adsorption.", "zero_point_terms": "They are harmonic, from the vibrations of 11 atoms at and around the reacting bonds, with all the others held. Each is for r²SCAN+rVV10's own states, and needn't suit a method whose value is between others. DFT's are from central differences of 0.03 Å, which soften the turning of an X–H, so that a free H₂'s or HF's reads up to about 200i cm⁻¹. "}, "known_errors": ["This sort of step missed our check against measurements. Against 4 measured apparent activation energies, of silanes with silica's OH and of water with Al–CH₃, with zero-point terms added, r²SCAN+rVV10 was off by 0.27 eV on average (31% of their mean size), and too low in 2. On the same structures the error was 0.26 eV (30%) in HSE06-D3(BJ), 0.28 eV (33%) in rev-vdW-DF2, 0.48 eV (56%) in RPBE. Of 5 differences over 0.3 eV between those cases, r²SCAN+rVV10 had the right sign in 3, and was off by 0.45 eV (55%) on average. One reference was measured in supercritical CO₂, and one is our slope through two measured rates. No barrier of a metal precursor, or on a nitride, was checked. As a rough test of energies, one molecule's ligand exchanges in r²SCAN+rVV10 released this share of a whole cycle's measured heat, which includes the film's condensation: 72% for Al₂O₃. These checks, and any counts of repeated searches, are from calculations in our DFT code, another code. On our DFT code's structures for 81 cases, VASP's barriers and energies differed from that code's by a mean 0.016 eV in r²SCAN+rVV10 (1.4% of their mean size), by 0.009 eV or less in HSE06-D3(BJ) and RPBE (under 1%), and by 0.031 eV in rev-vdW-DF2 (3%). In the 38 quickest of 64 cases that were repeated whole, r²SCAN+rVV10's values differed by a median 0.013 eV (1%). But three of those searches ended with another path or site, and had values up to fourfold, or 1.5 eV, apart.", "In 97 random steps of this kind, searched with one potential, a second search with twice the tries found a path more than 0.1 eV lower, or one with no barrier, in 16, where barriers averaged 0.9 eV. Three slower ones hadn't ended, and neither search can find a mechanism that wasn't among its routes.", "In our DFT code, a finer k-mesh moved barriers and reaction energies by under 0.01 eV on average (under 1%), and by 0.17 eV at most.", "Energies are electronic ones, extrapolated to no smearing, with no zero-point, thermal or entropy terms and no spin–orbit coupling. They hold for this slab and coverage, and the slab's size wasn't varied for this case."], "doubts": ["Some of these results are doubtful; see the notes after them."], "reacting_bonds": {"site_and_mechanism": "at an OH bonded to one Si, with that group's own hydrogen, with H₂O passing the proton on", "bonds_to_form": ["H109–O118", "H119–Cl114", "Ge113–O105"], "bonds_to_break": ["O118–H119", "O105–H109", "Ge113–Cl114"]}, "outcome": "Two saddles were found on the path. The path's largest rise is from the adsorbed complex to the products apart.", "values": [{"quantity": "barrier", "definition": "The energy of saddle 1 less that of the adsorbed complex. It's the path's largest rise from a minimum to a later saddle. The path itself starts 0.59 eV above the latter, and no barrier between those two was calculated.", "eV": {"r²SCAN+rVV10": 0.63, "CCSD(T) on a cluster": 0.94, "HSE06-D3(BJ)": 0.75, "rev-vdW-DF2": 0.67, "RPBE": 1.08, "ωB97M-V on a cluster": 0.78}, "agreement": "The slab's 3 methods with dispersion span 0.12 eV, or 19% of r²SCAN+rVV10's value.", "zero_point_term_to_add_eV": {"r²SCAN+rVV10": -0.08}}, {"quantity": "saddle's energy from the gas", "definition": "The energy of saddle 1 less that of the reactants apart. It's negative where the saddle lies below the gas's level.", "eV": {"r²SCAN+rVV10": -0.65, "CCSD(T) on a cluster": -0.32, "HSE06-D3(BJ)": -0.54, "rev-vdW-DF2": -0.48, "RPBE": 0.98, "ωB97M-V on a cluster": -0.48}, "agreement": "The slab's 3 methods with dispersion agree on the sign, and span 0.17 eV, or 26% of r²SCAN+rVV10's value. RPBE, without dispersion, has the opposite sign to r²SCAN+rVV10.", "zero_point_term_to_add_eV": {"r²SCAN+rVV10": 0.04}}, {"quantity": "reverse barrier", "definition": "The energy of saddle 1 less that of intermediate 2. It's the largest such rise on the way back from the path's end.", "eV": {"r²SCAN+rVV10": 0.3, "CCSD(T) on a cluster": 0.41, "HSE06-D3(BJ)": 0.37, "rev-vdW-DF2": 0.32, "RPBE": 0.5, "ωB97M-V on a cluster": 0.39}, "agreement": "The slab's 3 methods with dispersion span 0.07 eV, or 23% of r²SCAN+rVV10's value.", "zero_point_term_to_add_eV": {"r²SCAN+rVV10": -0.1}}, {"quantity": "largest rise", "definition": "Each method's own largest rise from one state to a later one, between the reactants and the products, among the states that it calculated. In r²SCAN+rVV10 it's from the adsorbed complex to the products apart.", "eV": {"r²SCAN+rVV10": 1.37, "CCSD(T) on a cluster": 1.14, "HSE06-D3(BJ)": 1.28, "rev-vdW-DF2": 1.3, "RPBE": 1.08, "ωB97M-V on a cluster": 1.21}, "agreement": "The slab's 3 methods with dispersion span 0.09 eV, or 7% of r²SCAN+rVV10's value.", "zero_point_term_to_add_eV": {"r²SCAN+rVV10": -0.24}}, {"quantity": "adsorption energy", "definition": "The energy of the adsorbed complex less that of the reactants apart. It's negative where the gas binds, before it reacts. Only places near the reacting sites were searched.", "eV": {"r²SCAN+rVV10": -1.27, "CCSD(T) on a cluster": -1.25, "HSE06-D3(BJ)": -1.29, "rev-vdW-DF2": -1.15, "RPBE": -0.1, "ωB97M-V on a cluster": -1.26}, "agreement": "The slab's 3 methods with dispersion agree on the sign, and span 0.14 eV, or 11% of r²SCAN+rVV10's value. RPBE, without dispersion, has the same sign as r²SCAN+rVV10.", "zero_point_term_to_add_eV": {"r²SCAN+rVV10": 0.13}}, {"quantity": "reaction energy", "definition": "The energy of the products apart less that of the reactants apart. It's negative where the step releases energy. The surface after was relaxed from this path's end, and may not be in its lowest form.", "eV": {"r²SCAN+rVV10": 0.1, "CCSD(T) on a cluster": -0.11, "HSE06-D3(BJ)": -0.01, "rev-vdW-DF2": 0.15, "RPBE": 0.42, "ωB97M-V on a cluster": -0.05}, "agreement": "The slab's 3 methods with dispersion lie on both sides of zero, and span 0.16 eV. RPBE, without dispersion, has the same sign as r²SCAN+rVV10. CCSD(T) on a cluster has the opposite sign to r²SCAN+rVV10. ωB97M-V on a cluster has the opposite sign to r²SCAN+rVV10.", "zero_point_term_to_add_eV": {"r²SCAN+rVV10": -0.11}}, {"quantity": "reaction energy to the lowest product found", "definition": "The same equation's energy, to the lowest product of a separate search over sites and conformers, which a learned potential proposed and DFT relaxed. No path to that product was calculated. This case's series take this value. Its route or site, before it relaxed: at an OH bonded to one Si, with that group's own hydrogen, with H₂O passing the proton on. In it O98 is bonded to Si74 and Ge113; Ge113 is bonded to O98, Cl117, Cl116 and Cl114. It's the lower of the two in r²SCAN+rVV10, but in RPBE the product of the plain reaction energy lies lower.", "eV": {"r²SCAN+rVV10": 0.0, "HSE06-D3(BJ)": -0.1, "rev-vdW-DF2": 0.05, "RPBE": 0.46}, "agreement": "The slab's 3 methods with dispersion disagree on the sign, and span 0.15 eV."}, {"quantity": "reaction energy before anything leaves", "definition": "The energy of the path's end less that of the reactants apart.", "eV": {"r²SCAN+rVV10": -0.71, "CCSD(T) on a cluster": -0.67, "HSE06-D3(BJ)": -0.7, "rev-vdW-DF2": -0.54, "RPBE": 0.61, "ωB97M-V on a cluster": -0.68}, "agreement": "The slab's 3 methods with dispersion agree on the sign, and span 0.17 eV, or 24% of r²SCAN+rVV10's value. RPBE, without dispersion, has the opposite sign to r²SCAN+rVV10.", "zero_point_term_to_add_eV": {"r²SCAN+rVV10": 0.04}}, {"quantity": "desorption energy of what leaves", "definition": "The energy of the products apart less that of the path's end. It includes the surface's relaxation afterwards, and no barrier to it was searched for.", "eV": {"r²SCAN+rVV10": 0.81, "CCSD(T) on a cluster": 0.56, "HSE06-D3(BJ)": 0.69, "rev-vdW-DF2": 0.69, "RPBE": -0.2, "ωB97M-V on a cluster": 0.63}, "agreement": "The slab's 3 methods with dispersion agree on the sign, and span 0.12 eV, or 15% of r²SCAN+rVV10's value. RPBE, without dispersion, has the opposite sign to r²SCAN+rVV10.", "zero_point_term_to_add_eV": {"r²SCAN+rVV10": -0.16}}], "rate_constants": {"about": "log₁₀ of rates in s⁻¹ over one saddle at one site, by harmonic transition-state theory. Each takes its method's energies, and r²SCAN+rVV10's quantum vibrations of the atoms that the zero-point terms cover, with those under 50 cm⁻¹ raised to that. The spread is that of the methods with dispersion. It isn't the whole error, since tunnelling, other paths, anharmonic motion and the other atoms' entropy are left out. None is given where a barrier is too low for the theory, or from a molecule that the method binds by under 3kT. They haven't been checked against measurements, and aren't rates of growth or etching.", "tables": [{"of": "From the adsorbed complex over saddle 1. The molecule can desorb instead, so this doesn't rank gases by how readily they react. The products lie above this saddle, so the whole step can be far slower.", "rates": [{"celsius": 100, "log10_per_second": {"r²SCAN+rVV10": 4.3, "CCSD(T) on a cluster": 0.1, "HSE06-D3(BJ)": 2.6, "rev-vdW-DF2": 3.7, "RPBE": null, "ωB97M-V on a cluster": 2.2}, "spread_in_decades": 4.2}, {"celsius": 200, "log10_per_second": {"r²SCAN+rVV10": 5.7, "CCSD(T) on a cluster": 2.5, "HSE06-D3(BJ)": 4.4, "rev-vdW-DF2": 5.3, "RPBE": null, "ωB97M-V on a cluster": 4.1}, "spread_in_decades": 3.2}, {"celsius": 300, "log10_per_second": {"r²SCAN+rVV10": 6.7, "CCSD(T) on a cluster": 4.0, "HSE06-D3(BJ)": 5.6, "rev-vdW-DF2": 6.3, "RPBE": null, "ωB97M-V on a cluster": 5.3}, "spread_in_decades": 2.7}, {"celsius": 400, "log10_per_second": {"r²SCAN+rVV10": 7.4, "CCSD(T) on a cluster": 5.1, "HSE06-D3(BJ)": 6.4, "rev-vdW-DF2": 7.0, "RPBE": null, "ωB97M-V on a cluster": 6.2}, "spread_in_decades": 2.3}]}, {"of": "Backwards from intermediate 2 over saddle 1. The molecule can desorb instead, so this doesn't rank gases by how readily they react.", "rates": [{"celsius": 100, "log10_per_second": {"r²SCAN+rVV10": 10.1, "CCSD(T) on a cluster": 8.6, "HSE06-D3(BJ)": 9.0, "rev-vdW-DF2": 9.7, "RPBE": null, "ωB97M-V on a cluster": 8.8}, "spread_in_decades": 1.5}, {"celsius": 200, "log10_per_second": {"r²SCAN+rVV10": 10.7, "CCSD(T) on a cluster": 9.5, "HSE06-D3(BJ)": 9.9, "rev-vdW-DF2": 10.4, "RPBE": null, "ωB97M-V on a cluster": 9.7}, "spread_in_decades": 1.2}, {"celsius": 300, "log10_per_second": {"r²SCAN+rVV10": 11.2, "CCSD(T) on a cluster": 10.2, "HSE06-D3(BJ)": 10.5, "rev-vdW-DF2": 10.9, "RPBE": null, "ωB97M-V on a cluster": 10.3}, "spread_in_decades": 1.0}, {"celsius": 400, "log10_per_second": {"r²SCAN+rVV10": 11.5, "CCSD(T) on a cluster": 10.6, "HSE06-D3(BJ)": 10.9, "rev-vdW-DF2": 11.3, "RPBE": null, "ωB97M-V on a cluster": 10.8}, "spread_in_decades": 0.9}]}]}, "notes": ["Where two minima follow each other on the path, the saddle between them wasn't located. They can differ in conformation or in bonding.", "HSE06-D3(BJ)'s exact exchange is on VASP's coarser grid (PRECFOCK = Fast). "], "states": {"about": "All of these are r²SCAN+rVV10's, unless a key names another method. An atom's number is its place in the cell, and a bonded neighbour is any atom within about 1.3 times the sum of the covalent radii, which at a saddle can be a mere contact. Energies count from the surface before the step, with any arriving gas far away. An imaginary wavenumber is from DFT's curvature along a direction that the optimiser's model gave, so its size is roughly a lower limit. Stiff vibrations are the harmonic ones above 1300 cm⁻¹, of the atoms around the reacting bonds alone. A slab's gap and edges are those of the whole thin slab at its k-points, surface states and underside included, so they aren't the material's own. Where a molecule has no bound empty level, its LUMO is a state of its box. The dipole is the whole cell's, and is positive where its positive end is on top. Bader's charges are from VASP's smooth valence density, in basins that critic2 found, and in tests lay up to 0.23 e from those of our DFT code (about 6% of Si's, and 10% of H's). ", "in_order": [{"state": "the surface before the step", "is": "a minimum", "lengths_Å": {"O105–H109": 0.96}, "stiff_vibrations_per_cm": [3772], "bonded_neighbours_Å": {"O105": "H109 0.96, Si81 1.63", "H109": "O105 0.96"}, "bader_charges_e": {"O105": -1.47, "H109": 0.68}, "gap_eV": {"r²SCAN+rVV10": 6.71, "HSE06-D3(BJ)": 7.75}, "band_edges_from_the_vacuum_eV": {"r²SCAN+rVV10": {"highest_filled": -8.31, "lowest_empty": -1.6}, "HSE06-D3(BJ)": {"highest_filled": -9.19, "lowest_empty": -1.44}}, "dipole_e_Å": -0.1}, {"state": "the first arriving gas", "is": "a molecule of GeCl₄", "lengths_Å": {"Ge113–Cl114": 2.12}, "bonded_neighbours_Å": {"Ge113": "Cl117 2.11, Cl115 2.11, Cl116 2.12, Cl114 2.12", "Cl114": "Ge113 2.12"}, "bader_charges_e": {"Ge113": 1.94, "Cl114": -0.48}, "homo_lumo_gap_eV": {"r²SCAN+rVV10": 5.28, "HSE06-D3(BJ)": 6.34}}, {"state": "the second arriving gas", "is": "a molecule of H₂O", "lengths_Å": {"O118–H119": 0.96}, "stiff_vibrations_per_cm": [1629, 3778, 3882], "bonded_neighbours_Å": {"O118": "H119 0.96, H120 0.96", "H119": "O118 0.96"}, "bader_charges_e": {"O118": -1.25, "H119": 0.62}, "homo_lumo_gap_eV": {"r²SCAN+rVV10": 7.19, "HSE06-D3(BJ)": 7.95}}, {"state": "the adsorbed complex", "is": "a minimum off the path, the lowest that was found with the gas whole, which may lie at another site", "energy_eV": -1.27, "lengths_Å": {"H119–Cl114": 3.86, "O118–H119": 0.97, "Ge113–Cl114": 2.12, "O118–H102": 1.72, "H120–O105": 1.8}, "stiff_vibrations_per_cm": [1649, 3441, 3737, 3772], "bonded_neighbours_Å": {"H102": "O98 0.98", "O105": "H109 0.97, Si81 1.64", "Ge113": "Cl117 2.11, Cl114 2.12, Cl116 2.12, Cl115 2.14", "Cl114": "Ge113 2.12", "O118": "H119 0.97, H120 0.98", "H119": "O118 0.97", "H120": "O118 0.98"}, "bader_charges_e": {"H102": 0.72, "O105": -1.49, "Ge113": 1.94, "Cl114": -0.47, "O118": -1.31, "H119": 0.66, "H120": 0.68, "sum over the atoms from the gas": 0.03}, "gap_eV": {"r²SCAN+rVV10": 4.69, "HSE06-D3(BJ)": 6.01}, "dipole_e_Å": 0.08}, {"state": "the path's start", "is": "a minimum", "energy_eV": -0.68, "lengths_Å": {"H109–O118": 1.46, "H119–Cl114": 2.73, "Ge113–O105": 2.07, "O118–H119": 0.96, "O105–H109": 1.05, "Ge113–Cl114": 2.14}}, {"state": "saddle 1", "is": "a saddle", "energy_eV": -0.65, "lengths_Å": {"H109–O118": 1.17, "H119–Cl114": 2.54, "Ge113–O105": 1.93, "O118–H119": 0.97, "O105–H109": 1.25, "Ge113–Cl114": 2.16}, "angles_deg": {"H119–O118–H109": 110, "O105–H109–O118": 169, "O118–H119–Cl114": 118, "Ge113–Cl114–H119": 92, "H109–O105–Ge113": 107, "Cl114–Ge113–O105": 102}, "stiff_vibrations_per_cm": [1646, 1669, 3145, 3735], "bonded_neighbours_Å": {"O105": "H109 1.25, Si81 1.66, Ge113 1.93", "H109": "O118 1.17, O105 1.25", "Ge113": "O105 1.93, Cl114 2.16, Cl116 2.20, Cl115 2.22, Cl117 2.29", "Cl114": "Ge113 2.16", "O118": "H119 0.97, H120 1.00, H109 1.17", "H119": "O118 0.97"}, "bader_charges_e": {"O105": -1.44, "H109": 0.68, "Ge113": 2.02, "Cl114": -0.53, "O118": -1.3, "H119": 0.69}, "gap_eV": {"r²SCAN+rVV10": 3.75, "HSE06-D3(BJ)": 4.79}, "dipole_e_Å": -0.24}, {"state": "intermediate 1", "is": "a minimum", "energy_eV": -0.67, "lengths_Å": {"H109–O118": 1.03, "H119–Cl114": 2.36, "Ge113–O105": 1.86, "O118–H119": 0.97, "O105–H109": 1.55, "Ge113–Cl114": 2.18}}, {"state": "intermediate 2", "is": "a minimum", "energy_eV": -0.94, "lengths_Å": {"H109–O118": 1.01, "H119–Cl114": 1.91, "Ge113–O105": 1.78, "O118–H119": 1.03, "O105–H109": 3.33, "Ge113–Cl114": 2.36}, "stiff_vibrations_per_cm": [1663, 1724, 2579, 2770, 3074], "bonded_neighbours_Å": {"O105": "Si81 1.62, Ge113 1.78", "H109": "O118 1.01", "Ge113": "O105 1.78, Cl115 2.15, Cl117 2.15, Cl116 2.35, Cl114 2.36", "Cl114": "Ge113 2.36", "O118": "H109 1.01, H119 1.03, H120 1.03", "H119": "O118 1.03"}, "bader_charges_e": {"O105": -1.45, "H109": 0.7, "Ge113": 2.06, "Cl114": -0.59, "O118": -1.34, "H119": 0.68}, "gap_eV": {"r²SCAN+rVV10": 4.26, "HSE06-D3(BJ)": 5.29}, "dipole_e_Å": -0.58}, {"state": "saddle 2", "is": "a saddle", "energy_eV": -0.66, "lengths_Å": {"H109–O118": 0.98, "H119–Cl114": 1.56, "Ge113–O105": 1.75, "O118–H119": 1.21, "O105–H109": 3.44, "Ge113–Cl114": 3.01}, "angles_deg": {"H119–O118–H109": 109, "O105–H109–O118": 106, "O118–H119–Cl114": 171, "Ge113–Cl114–H119": 88, "H109–O105–Ge113": 97, "Cl114–Ge113–O105": 77}, "stiff_vibrations_per_cm": [1498, 1685, 3195, 3468], "bonded_neighbours_Å": {"O105": "Si81 1.63, Ge113 1.75", "H109": "O118 0.98", "Ge113": "O105 1.75, Cl115 2.11, Cl117 2.11, Cl116 2.18", "Cl114": "H119 1.56", "O118": "H109 0.98, H120 1.00, H119 1.21", "H119": "O118 1.21, Cl114 1.56"}, "bader_charges_e": {"O105": -1.43, "H109": 0.67, "Ge113": 2.09, "Cl114": -0.64, "O118": -1.27, "H119": 0.56}, "gap_eV": {"r²SCAN+rVV10": 3.78, "HSE06-D3(BJ)": 4.83}, "dipole_e_Å": -0.43}, {"state": "the path's end", "is": "a minimum", "energy_eV": -0.71, "lengths_Å": {"H109–O118": 0.97, "H119–Cl114": 1.37, "Ge113–O105": 1.75, "O118–H119": 1.54, "O105–H109": 2.84, "Ge113–Cl114": 3.83}, "stiff_vibrations_per_cm": [1659, 1854, 3504, 3718], "bonded_neighbours_Å": {"O105": "Si81 1.64, Ge113 1.75", "H109": "O118 0.97", "Ge113": "O105 1.75, Cl117 2.10, Cl115 2.11, Cl116 2.15", "Cl114": "H119 1.37", "O118": "H109 0.97, H120 0.98", "H119": "Cl114 1.37"}, "bader_charges_e": {"O105": -1.42, "H109": 0.66, "Ge113": 2.09, "Cl114": -0.53, "O118": -1.27, "H119": 0.46}, "gap_eV": {"r²SCAN+rVV10": 4.13, "HSE06-D3(BJ)": 5.23}, "dipole_e_Å": -0.27}, {"state": "the surface after the step", "is": "a minimum", "lengths_Å": {"Ge113–O105": 1.74}, "bonded_neighbours_Å": {"O105": "Si81 1.64, Ge113 1.74", "Ge113": "O105 1.74, Cl117 2.10, Cl115 2.12, Cl116 2.12"}, "bader_charges_e": {"O105": -1.43, "Ge113": 2.1}, "gap_eV": {"r²SCAN+rVV10": 4.82, "HSE06-D3(BJ)": 6.15}, "band_edges_from_the_vacuum_eV": {"r²SCAN+rVV10": {"highest_filled": -8.0, "lowest_empty": -3.18}, "HSE06-D3(BJ)": {"highest_filled": -8.93, "lowest_empty": -2.79}}, "dipole_e_Å": 0.05}, {"state": "the first leaving gas", "is": "a molecule of HCl", "lengths_Å": {"H119–Cl114": 1.28}, "stiff_vibrations_per_cm": [2974], "bonded_neighbours_Å": {"Cl114": "H119 1.28", "H119": "Cl114 1.28"}, "bader_charges_e": {"Cl114": -0.29, "H119": 0.29}, "homo_lumo_gap_eV": {"r²SCAN+rVV10": 7.8, "HSE06-D3(BJ)": 8.31}}, {"state": "the second leaving gas", "is": "a molecule of H₂O", "lengths_Å": {"H109–O118": 0.96}, "stiff_vibrations_per_cm": [1632, 3778, 3881], "bonded_neighbours_Å": {"H109": "O118 0.96", "O118": "H120 0.96, H109 0.96"}, "bader_charges_e": {"H109": 0.62, "O118": -1.22}, "homo_lumo_gap_eV": {"r²SCAN+rVV10": 7.2, "HSE06-D3(BJ)": 7.95}}]}, "structures": {"about": "Positions in Å of the reacting groups and the atoms that hold them, with the vacuum along +z. The slab is periodic in its plane, so two bonded atoms may be printed a cell apart. The minima and saddles are r²SCAN+rVV10's.", "the path's start": "Si81 5.14 12.27 12.80; O105 4.99 11.64 14.33; H109 5.71 10.95 14.66; Ge113 3.79 12.08 15.96; Cl114 5.30 12.03 17.48; Cl115 3.96 14.15 15.23; Cl116 1.86 12.50 16.91; Cl117 3.25 9.92 15.77; O118 6.61 10.05 15.36; H119 7.06 10.45 16.11; H120 7.22 9.39 14.96", "saddle 1": "Si81 5.14 12.24 12.80; O105 5.02 11.57 14.31; H109 5.85 10.73 14.72; Ge113 3.98 12.13 15.84; Cl114 5.43 11.98 17.44; Cl115 4.34 14.23 15.21; Cl116 2.02 12.69 16.66; Cl117 3.29 9.95 15.84; O118 6.56 10.00 15.31; H119 6.94 10.47 16.07; H120 7.23 9.42 14.87", "saddle 2": "Si81 5.11 12.24 12.82; O105 4.84 11.61 14.29; H109 6.04 8.50 15.18; Ge113 4.86 12.31 15.90; Cl114 7.67 11.28 15.54; Cl115 5.95 14.10 16.16; Cl116 2.81 13.00 16.16; Cl117 4.91 10.81 17.39; O118 6.81 8.67 15.77; H119 7.10 9.84 15.73; H120 7.58 8.32 15.25", "the path's end": "Si81 5.15 12.23 12.84; O105 4.93 11.72 14.38; H109 6.14 9.26 15.12; Ge113 4.70 12.71 15.81; Cl114 8.39 11.83 15.20; Cl115 5.34 14.70 15.49; Cl116 2.61 12.78 16.26; Cl117 5.60 11.81 17.48; O118 6.89 9.40 15.72; H119 7.61 10.73 15.45; H120 7.57 8.80 15.35"}, "notes_on_the_results": {"doubts": ["The path's start lies 0.59 eV above the adsorbed complex. No path up to it was converged, so a higher saddle may lie there. Or a much easier way may start from that complex.", "Another proposed path, which might be lower, came to nothing in DFT. It reacted in another way first."]}, "run_times": ["search for the step's paths with the learned potential PET-MAD and D3(BJ) (120 atoms): 7,401 s on 16 vCPUs (AMD EPYC).", "first guesses at the step's saddles with the learned potential PET-MAD and D3(BJ) (120 atoms): 318 s on 16 vCPUs (Intel Xeon).", "searches for saddles and their ends with a learned potential, and not DFT, 3 runs (120 atoms): 46 to 509 s each on one shared H100.", "relaxations with a learned potential, and not DFT, 2 runs (115 to 120 atoms): 29 to 31 s each on one shared H100.", "checks of the proposed structures with the learned potential PET-MAD and D3(BJ), 2 runs (120 atoms): 27 to 297 s each on 8 vCPUs (AMD EPYC, Intel Xeon).", "search for the lowest product with the learned potential PET-MAD and D3(BJ) (120 atoms): 462 s on 16 vCPUs (AMD EPYC).", "single points of a molecule or a capped cluster in HSE06-D3(BJ), ωB97M-V, r²SCAN+rVV10, in a triple-zeta basis, in PySCF, 11 runs (2 to 14 atoms): 6 to 148 s each on 8 vCPUs (AMD EPYC).", "CCSD(T) of a molecule or a capped cluster in a triple-zeta basis, with MP2 in a quadruple-zeta one, in PySCF, 5 runs (2 to 6 atoms): 5 to 111 s each on 8 vCPUs (AMD EPYC).", "CCSD(T) of a molecule or a capped cluster in a triple-zeta basis, with MP2 in a quadruple-zeta one, in PySCF, 6 runs (9 to 14 atoms): 143 to 752 s each on 16 vCPUs (AMD EPYC, Intel Xeon)."]}